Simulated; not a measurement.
{"step": "cyclo[C(CH2CH3)(SiI3)CHCHCHCH]* → (EtCp)* + SiI3*", "abbreviations": {"EtCp": "ethylcyclopentadienyl, C7H9"}, "face": "NiSi(010)", "about": "Part of a network of reactions for the thermal atomic layer deposition of NiSi on itself. The slab was cut from the crystal at rev-vdW-DF2's lattice (a = 5.156, b = 3.364, c = 5.600 Å), and is 6.7 Å thick, with its lowest 40% of atoms held and Ni and Si outermost. In rev-vdW-DF2 its surface energy is 16% above that of the lowest face that was tried, (111), at chemical potentials midway between those of the film's equilibria with its two neighbouring solids. In rev-vdW-DF2's tests of this slab with Cl, CO and an adatom, a finer k-mesh than the energies' moved an energy of adsorption by up to 0.01 eV (0.9%), a wider cell (where the site was the same) by 0.05 eV (3.9%), and more held layers by 0.03 eV (2.3%), where the percentages are of those energies' mean size. Large adsorbates in the wide cell also shift the top atoms sideways, by up to 0.5 Å, which those tests don't cover. ", "method": "Plane-wave PAW DFT in our DFT code. rev-vdW-DF2 made the structures and vibrations, from starts that learned potentials proposed, and r²SCAN+rVV10, optB88-vdW and RPBE are single points on those structures. optB88-vdW is close kin to rev-vdW-DF2, so their agreement shows little, and RPBE has no dispersion, so it binds large fragments too weakly. A star marks what is adsorbed. Each fragment is alone in its cell on a clean face, where a film that grows is crowded and rough. Energies are electronic, with no zero-point energy unless they say so. The slab is Ni60Si60, with its lowest 48 atoms held, in a cell of 1.73 nm² by 27.5 Å, with a dipole correction. Its k-mesh is 2×2 shifted for structures and 3×3 shifted for energies, which are extrapolated from a Gaussian smearing of 0.2 eV. Each energy had a search for lower electronic states. rev-vdW-DF2's also tested for a magnet, and the other methods have spin only where it found one. Wavenumbers are with the slab held still, so by the reduced mass the stretch of a bond to one of its atoms is too low, by up to about half where that atom is much the lighter. Reactants and products are each at their lowest found, and apart, from runs that aren't among those timed here. For a metal complex that any cycle doses, a whole silane, H2, O2, O3 and N2O, that is only among the forms in which it lands from the gas. Free molecules and solids were relaxed in rev-vdW-DF2 too, in cells and meshes of their own, and each method has one cutoff for them and the slab. Atoms count as bonded within 1.22 times the sum of their covalent radii plus 0.1 Å, and hollows of different stacking aren't told apart.", "search": "The learned potential PET-MAD began 18 scans and 40 guesses with the bonds half made, and refined the lowest, which it also tried at 24 other places. Another learned potential climbed from 32 copies of the lowest tops. DFT tried 3 of the lowest paths, and a lower one may exist. Moves between sites and conformers are taken to be faster than the step. One calculator jumped between all these structures, which is the likely cause of any warning on its trajectory's energy.", "known_errors": ["Against 15 barriers of small molecules on Ru, Rh, Ir and NiAl, derived from measurements (three are those of functionals that match molecular beams, one of them RPBE), the mean absolute error was 0.41 eV (46% of the mean size) in rev-vdW-DF2, 0.50 (55%) in r²SCAN+rVV10, 0.35 (39%) in optB88-vdW and 0.16 (18%) in RPBE. On average rev-vdW-DF2 put the 7 from the gas 0.56 eV (77%) too low, the 5 splittings on the surface 0.29 eV (31%) too low and the 3 recombinations 0.28 eV (22%) too high. In rev-vdW-DF2, 29 differences between them of over 0.2 eV (0.87 on average) were 58% off, and 86% had the right sign. So rev-vdW-DF2 missed our pass mark (0.2 eV and 25%, with differences under 50% off and 85% right in sign). RPBE met it. Trends between faces are barely tested. No measured case had a halogen, a precursor or a large ligand, or was on Mo or a silicide.", "A random 162 steps were searched again on PET-MAD alone, about three times as hard and from another seed. In rev-vdW-DF2 its top was over 0.1 eV lower (about 14% of a typical barrier) in 24, and that much higher in 11. Only 10 of the lower ones were converged saddles that lead to the products, and those were at most 0.5 eV lower.", "As a test of the program alone, VASP made r²SCAN+rVV10 single points on the same structures for 1099 steps of smaller fragments without spin. Its barriers differed from our DFT code's by a mean 0.004 eV (0.6% of their mean size), and by at most 0.03."], "outcome": "The top is a saddle that was converged on DFT's forces, with a negative curvature along its mode. DFT relaxations from its two sides gave the structures before and after it. Those could stop at 0.05 eV/Å, so either may be a shelf and no true minimum.", "top_above_the_reactants_eV": {"rev-vdW-DF2": 0.6, "r²SCAN+rVV10": 0.84, "optB88-vdW": 0.6}, "top_above_the_free_molecule_eV": {"rev-vdW-DF2": -1.58, "r²SCAN+rVV10": -1.69, "optB88-vdW": -1.56, "signs": "agree"}, "rates": {"about": "By transition-state theory, at kT/h over the highest in free energy of the top and the two sides, with no tunnelling, diffusion or count of equivalent paths. Where two fragments meet, a constant is per site, and is to be multiplied by both coverages. The adsorbate's atoms vibrate harmonically on a rigid slab, with imaginary modes and those under 50 cm⁻¹ raised to that, which understates the entropy of what is loosely bound.", "°C": [200, 300, 400], "forward": {"rev-vdW-DF2_zero_point_change_to_the_top_eV": -0.05, "rev-vdW-DF2_prefactor_over_the_top_at_300_°C_per_s": "1.0e+14", "log10_rate_constant_per_s": {"rev-vdW-DF2": [8.1, 9.2, 10.0], "r²SCAN+rVV10": [5.5, 7.1, 8.2], "optB88-vdW": [8.0, 9.2, 10.0], "RPBE": [11.3, 11.9, 12.3], "range": [5.8, 4.8, 4.1], "range_without_RPBE": [2.6, 2.1, 1.8]}}, "backward": {"rev-vdW-DF2_zero_point_change_to_the_top_eV": 0.0, "rev-vdW-DF2_prefactor_over_the_top_at_300_°C_per_s": "2.2e+13", "log10_rate_constant_per_s": {"rev-vdW-DF2": [-11.5, -7.1, -4.1], "r²SCAN+rVV10": [-14.8, -9.8, -6.4], "optB88-vdW": [-10.0, -5.9, -3.1], "RPBE": [0.4, 2.7, 4.3], "range": [15.2, 12.5, 10.7], "range_without_RPBE": [4.8, 3.9, 3.3]}}, "from_the_gas": {"about": "Of an ideal gas that is trapped at every collision, and then either leaves or takes this step, on 15 sites a nm².", "collisions_per_site_and_s_at_10_Pa": [3600.0, 3300.0, 3000.0], "log10_chance_per_collision": {"rev-vdW-DF2": [0.0, 0.0, 0.0], "r²SCAN+rVV10": [0.0, 0.0, 0.0], "optB88-vdW": [0.0, 0.0, 0.0], "RPBE": [-5.8, -5.9, -5.9], "range": [5.8, 5.9, 5.9], "range_without_RPBE": [0.0, 0.0, 0.0]}}}, "in_rev-vdW-DF2": {"apart": {"cyclo[C(CH2CH3)(SiI3)CHCHCHCH]*": "C to 1 Si (×2); C to 1 Ni (×2)", "(EtCp)*": "C to 1 Si (×3); C to 1 Ni (×2)", "SiI3*": "I to 1 Ni (×2); Si to 1 Si; I to 1 Ni and 2 Si"}, "along_the_path": {"before": {"eV_against_the_top_on_the_structures_mesh": -0.35, "parting_C8–Si9_Å": 1.96, "bonded": "I to 1 Ni; C to 1 Si (×2)"}, "top": {"eV_against_the_top_on_the_structures_mesh": 0.0, "parting_C8–Si9_Å": 2.52, "bonded": "I to 1 Ni; I to 1 Si; C to 1 Si (×2)"}, "after": {"eV_against_the_top_on_the_structures_mesh": -1.62, "parting_C8–Si9_Å": 5.99, "bonded": "C to 1 Ni (×2); I to 1 Ni (×2); I to 1 Si; C to 1 Si (×3)"}}, "at_the_top": {"bonds_to_the_slab_Å": {"I10–Ni(s)": [2.69], "I11–Si(s)": [2.9], "C13–Si(s)": [1.99], "C15–Si(s)": [1.96]}, "own_bonds_Å": {"C1–C5": 1.52, "C5–C8": 1.5, "Si9–I10": 2.66, "Si9–I11": 2.7, "Si9–I12": 2.53, "C8–C13": 1.49, "C13–C15": 1.54, "C15–C17": 1.48, "C8–C19": 1.45, "C17–C19": 1.36}, "bader_charge_e": -1.15, "bader_charges_e": {"C1": 0.03, "C5": 0.03, "C8": -0.08, "Si9": 0.86, "I10": -0.3, "I11": -0.32, "I12": -0.41, "C13": -0.53, "C15": -0.59, "C17": -0.03, "C19": -0.03}, "work_function_eV": {"clean": 5.02, "with_it": 4.56}, "d_band_centre_of_the_bonded_atoms_when_clean_eV": -1.77, "largest_move_of_a_slab_atom_Å": 0.57, "wavenumbers_cm-1": "114i 18 24 33 40 52 55 65 69 81 85 97 134 174 187 192 229 245 273 292 328 356 462 550 617 625 739 763 796 849 902 920 955 974 1012 1021 1036 1053 1085 1135 1157 1204 1211 1242 1333 1361 1370 1392 1445 1451 1488 2738 2842 2940 2943 2958 3007 3025 3094 3123", "structure_Å": "C1 0.00 0.00 4.52; H2 1.10 -0.04 4.53; H3 -0.38 -0.98 4.84; H4 -0.32 0.75 5.26; C5 -0.49 0.36 3.12; H6 0.00 1.29 2.76; H7 -0.15 -0.42 2.39; C8 -1.97 0.44 2.93; Si9 -2.38 2.68 3.99; I10 -4.43 3.93 2.85; I11 -0.58 4.09 2.55; I12 -2.26 3.65 6.32; C13 -2.60 0.95 1.68; H14 -2.51 2.03 1.51; C15 -4.06 0.47 1.74; H16 -4.67 1.28 2.19; C17 -4.02 -0.63 2.73; H18 -4.85 -1.31 2.92; C19 -2.85 -0.60 3.44; H20 -2.60 -1.26 4.26; Ni(s) -4.13 3.97 0.19; Si(s) -1.87 4.16 -0.05; Si(s) -1.70 0.33 0.01; Si(s) -5.11 0.31 0.08"}}, "notes": ["cyclo[C(CH2CH3)(SiI3)CHCHCHCH]* is taken as it lands from the gas, with no full bond from its Si to the slab. A form with one may be much lower, and may be the one in which it lands on another face.", "Whatever has over nine atoms other than H is in a wider cell than the rest. Each energy is taken against its own cell's clean slab."], "doubts": ["Some of these results are doubtful; see the notes after them."], "notes_on_the_results": {"doubts": ["The top moves distant atoms of the slab by up to 0.43 Å, so its energy may include a change of the face itself."]}, "run_times": ["a search for a fragment's poses with the learned potential PET-MAD (140 atoms): 1,689 s on 16 vCPUs (Intel Xeon).", "a search for a step's saddles with the learned potential PET-MAD (140 atoms): 2,914 s on 16 vCPUs (AMD EPYC).", "rev-vdW-DF2 search for a saddle and its ends in our DFT code, with the learned potential PET-MAD choosing the steps (140 atoms): 1,985 s on 16 vCPUs (AMD EPYC).", "rev-vdW-DF2 relaxation of a slab in our DFT code (120 atoms): 128 s on 16 vCPUs (Intel Xeon).", "rev-vdW-DF2 single point on a slab in our DFT code, with a search for lower electronic states, 3 runs (120 to 140 atoms): 47 to 2,034 s each on 16 vCPUs (AMD EPYC, Intel Xeon).", "r²SCAN+rVV10 single point on a slab in our DFT code, with a search for lower electronic states, 2 runs (120 to 140 atoms): 421 to 1,125 s each on 16 vCPUs (AMD EPYC, Intel Xeon).", "optB88-vdW single point on a slab in our DFT code, with a search for lower electronic states, 2 runs (120 to 140 atoms): 124 to 127 s each on 16 vCPUs (AMD EPYC).", "RPBE single point on a slab in our DFT code, with a search for lower electronic states, 2 runs (120 to 140 atoms): 61 to 137 s each on 16 vCPUs (AMD EPYC, Intel Xeon).", "searches for saddles and their ends with a learned potential, and not DFT (140 atoms): 28 s on one shared H100.", "rev-vdW-DF2 force constants of an adsorbate by finite differences in our DFT code, 4 runs (140 atoms): 1,166 to 1,491 s each on 16 vCPUs (AMD EPYC)."]}